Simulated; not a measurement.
{"formula": "Ti2RhPt", "space_group": "P4/mmm", "property": "magnetic ground state among collinear orders", "method": {"name": "r²SCAN", "program": "dft", "known_error": "On metals with no moment on V to Ni or in an f shell in our tests, it told rightly whether a magnet has a net moment or is an antiferromagnet in 4 of 7, gave moments to 7 of 18 that have no magnetic order, and made weak magnets' moments several times too large. Its competing phases and elements may have used any of our builds. Put on one zero, their energies agreed within 0.13 meV per atom in nine of ten, but about one magnetic run in fifty ended in another state."}, "notes": ["The moments are spins alone, and a site's is that within a sphere whose radius is about 0.4 of its atom's shortest bond.", "The values with spin–orbit coupling rest on a further run, with no atom moved and the spins started along c. All the others leave it out.", "r²SCAN can give a metal moments that are too large, or that the real one lacks, and can choose the wrong order."], "caution": "Some of these results are doubtful; see the notes after them.", "structure": {"cell": {"a": 4.047, "c": 3.677}, "sites": [["Ti", "2e", 0, 0.5, 0.5], ["Rh", "1a", 0, 0, 0], ["Pt", "1c", 0.5, 0.5, 0]], "relaxed_in": "r²SCAN", "starting_structure": "a calculated one from the Alexandria database"}, "values": {"magnetic_order": "antiferromagnetic", "kind_of_order_is_decided_in_this_method": true, "net_moment_μB_per_formula_unit": 0.0, "site_moments_μB": {"Ti": [0.48, -0.48]}, "with_spin_orbit": {"sizes_of_spin_moments_μB": {"Ti": 0.46}}, "without_it_on_the_same_k_points": {"sizes_of_spin_moments_μB": {"Ti": 0.46}}, "list_of_orders": [{"order": "the ground state's order (spins opposed in none of the Ti–Ti pairs at 2.86 Å, all at 3.69 Å and none at 4.04 Å)", "energy_meV_per_magnetic_atom": -9.2}, {"order": "parallel spins", "energy_meV_per_magnetic_atom": 0}, {"order": "spins opposed in half of the Ti–Ti pairs at 2.86 Å, none at 3.69 Å and all at 4.04 Å (0.3 μB on Ti)", "energy_meV_per_magnetic_atom": 13.2}, {"order": "spins opposed in half of the Ti–Ti pairs at 2.86 Å, none at 3.69 Å and half at 4.04 Å (0.3 μB on Ti)", "energy_meV_per_magnetic_atom": 14.7}]}, "ground_state": {"method": "r²SCAN", "program": "dft", "energy_above_hull_meV_per_atom": 19}, "notes_on_the_results": {"notes": ["By their coarse meshes of k-points, the list's energies can be several meV off.", "Spins are parallel out to 2.86 Å, and opposed in all of the Ti–Ti pairs at 3.68 Å and in none at 4.05 Å. The spins form alternating (001) layers, 3.7 Å apart.", "This is the lowest state found from ten collinear starts. The list's distances and energies, per Ti, are from rougher runs with fewer k-points, on the structure relaxed from parallel spins. With the two compared states relaxed and with the full k-points, this state lies 12.2 meV per Ti below parallel spins. The list leaves out further states, from +15.3 up."]}}